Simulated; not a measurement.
{"formula": "Ta6NiGa2", "space_group": "P-62m", "property": "Bader charges", "method": {"name": "r²SCAN, with Bader's analysis of the density", "program": "our DFT code", "known_error": "In our tests on over 100 crystals, our DFT code's and VASP's mean charges of an element differed by 0.01 e in the median, and by about 0.3 e at most, in perchlorates, where our DFT code's match a calculation with all the electrons."}, "notes": ["Sites are numbered by element in the order of the structure's list, and are given only where an element's atoms differ by 0.05 e or more.", "A Bader charge is not an oxidation state: in a salt it's usually smaller, and in an alloy it also counts how the atoms share the space.", "Our own script averages the atoms' charges, and gives any maximum of the density on a bond between two like atoms of a non-metal or metalloid to those atoms.", "Electrons between the atoms, as in an electride, count as an atom's unless the density has a maximum there.", "The values leave out spin–orbit coupling."], "structure": {"cell": {"a": 7.081, "c": 3.422}, "sites": [["Ta", "3f", 0.4054, 0, 0], ["Ta", "3g", 0.7479, 0, 0.5], ["Ni", "1a", 0, 0, 0], ["Ga", "2d", "1/3", "2/3", 0.5]], "relaxed_in": "r²SCAN", "starting_structure": "a calculated one from the Alexandria database"}, "values": {"mean_charges_e": {"Ta": 0.65, "Ni": -1.59, "Ga": -1.15}, "charges_of_unlike_sites_e": {"Ta1": 0.62, "Ta2": 0.68}, "mean_basin_volumes_Å3": {"Ta": 16.5, "Ni": 15.0, "Ga": 17.3}}, "ground_state": {"method": "r²SCAN", "program": "our DFT code", "energy_above_hull_meV_per_atom": 34, "magnetic_order": "none"}, "run_times": {"this_property": ["Our DFT code, r²SCAN single point with Bader charges (9 atoms, 735 k-points): 52 s on 4 vCPUs (AMD EPYC)."]}}